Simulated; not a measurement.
{"formula": "Tc", "space_group": "P6_3/mmc", "property": "relaxed structure and ground state", "method": {"name": "vdW-DF2", "program": "VASP 6.6.1", "in_general": "The crystal is relaxed with density functional theory in VASP, a plane-wave PAW code, using vdW-DF2, a nonlocal van der Waals functional, with spin. DFT starts from a learned potential's guess (PET-MAD or PET-OMat) where that lies near the starting structure, and from the starting structure too where the guess goes far. A few collinear magnetic orders are tried wherever a moment survives, and the relaxation keeps the starting symmetry unless such an order lowers it. All this is at 0 K, for perfectly ordered crystals, without zero-point energy, spin–orbit coupling or a Hubbard U. VASP gives the energies, forces and stresses, and our own optimiser moves the atoms and the cell, with the stress corrected for the finite cutoff."}, "notes": ["Technetium has no stable isotope, so this crystal is radioactive."], "values": {"volume_Å3_per_atom": 15.47, "density_g_per_cm3": 10.51, "formation_energy_eV_per_atom": 0.0, "band_gap_eV": 0.0, "magnetic_order": "none"}, "structure": {"cell": {"a": 2.817, "c": 4.499}, "sites": [["Tc", "2c", "1/3", "2/3", 0.25]], "relaxed_in": "vdW-DF2", "starting_structure": "a measured one from the Crystallography Open Database", "before_relaxation": {"space_group": "P6_3/mmc", "cell": {"a": 2.74, "c": 4.398}, "sites": [["Tc", "2c", "1/3", "2/3", 0.25]]}}, "measured": ["Measured at an unlisted temperature: a = 2.740 Å and c = 4.398 Å (Trzebiatowski and Rudzinski, Journal of the Less-Common Metals 6, 244, 1964; COD 1541062). The relaxed volume is 8.1% larger."], "notes_on_the_results": {"notes": ["Relaxed Tc: space group P6_3/mmc, 2 atoms in the primitive cell, 15.47 Å³ per atom, 10.51 g/cm³", "Neighbours: Tc has 12 Tc (6 at 2.78 and 6 at 2.82 Å) [anticuboctahedron].", "Formation energy: 0.000 eV per atom, from hcp Tc (space group P6_3/mmc).", "Magnetism: no moments. No lower state came from starting with parallel or opposed spins.", "Band gap (vdW-DF2): none, so it is a metal. The density of states at the Fermi level, averaged over about 0.1 eV, is 1.08 per eV per atom."]}, "run_times": {"this_calculation": ["VASP, vdW-DF2 single point, 6 runs (light settings): from 12 s (2 atoms, 196 k-points, spin-polarised) to 78 s (4 atoms, 882 k-points, spin-polarised) on 16 vCPUs (AMD EPYC), summing to 3.5 min.", "The learned potential PET-OMat, finite-difference Hessian to precondition DFT's relaxation, 2 runs (2 atoms): 7 to 10 s each on 4 vCPUs (AMD EPYC).", "VASP, vdW-DF2 relaxation, 2 runs (2 atoms, 4 steps): 49 s (1,764 k-points) and 1.9 min (4,332 k-points) on 16 vCPUs (AMD EPYC).", "VASP, vdW-DF2 single point with band energies (2 atoms, 1,764 k-points, bands at 300 k-points): 35 s on 16 vCPUs (AMD EPYC).", "Together these used 1.9 vCPU-hours."]}}